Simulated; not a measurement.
{"formula": "CuGa2AsSe2", "space_group": "I-4m2", "property": "Raman spectrum", "method": {"name": "harmonic modes at Γ, from force constants, Born charges and Raman tensors by perturbation theory in r²SCAN, with Placzek's formula for a powder's areas at 532 nm and 300 K, off resonance", "program": "The DFT code, with our own scripts for the modes, their symmetries and their areas", "known_error": "In our tests on 40 insulators, half of 110 measured Raman lines were met within 1.4%, and nine in ten within 7%."}, "notes": ["Strongest means of largest area. Widths aren't calculated, and a narrow line may stand taller.", "Only a few kinds of bond are examined in naming a mode's motion, so it may also stretch others.", "The remaining notes are on the crystal's structure and ground state.", "r²SCAN puts Cu's and Ag's filled d levels too high, so such a compound's gap is typically 0.6 to 1.1 eV too narrow, and can close."], "caution": "Some of these results are doubtful; see the notes after them.", "structure": {"cell": {"a": 3.963, "c": 16.921}, "sites": [["Cu", "2a", 0, 0, 0], ["Ga", "4e", 0, 0, 0.3337], ["As", "2c", 0, 0.5, 0.25], ["Se", "4f", 0, 0.5, 0.5803]], "relaxed_in": "r²SCAN", "starting_structure": "a calculated one, made by putting other elements into a structure from the Materials Project or the Crystallography Open Database and relaxing it with the learned potential PET-OMat"}, "values": {"lines_allowed_by_symmetry": 10, "strongest_line_cm-1": null, "strongest_line_percent_of_area": null, "strongest_line_efficiency_1e-9_per_cm_per_sr": null, "total_efficiency_1e-9_per_cm_per_sr": null, "lines": [{"frequency_cm-1": 62, "symmetry": "E", "area_percent_of_strongest": null, "kinetic_energy_and_motion": "Cu 42%, Se 29%, Ga 17%"}, {"frequency_cm-1": 76, "symmetry": "E", "area_percent_of_strongest": null, "kinetic_energy_and_motion": "Ga 58%, Se 26%, As 16%"}, {"frequency_cm-1": 138, "symmetry": "B2", "area_percent_of_strongest": null, "kinetic_energy_and_motion": "Cu 76%; stretches Cu–Se"}, {"frequency_cm-1": 149, "symmetry": "A1", "area_percent_of_strongest": null, "kinetic_energy_and_motion": "Se 69%, Ga 31%"}, {"frequency_cm-1": 187, "symmetry": "E", "area_percent_of_strongest": null, "kinetic_energy_and_motion": "Se 55%, Cu 43%; stretches Cu–Se"}, {"frequency_cm-1": 199, "symmetry": "B2", "area_percent_of_strongest": null, "kinetic_energy_and_motion": "Se 59%, As 27%"}, {"frequency_cm-1": 216, "symmetry": "E", "area_percent_of_strongest": null, "kinetic_energy_and_motion": "Se 54%, Ga 46%"}, {"frequency_cm-1": 263, "symmetry": "E", "area_percent_of_strongest": null, "kinetic_energy_and_motion": "As 54%, Ga 46%; stretches Ga–As"}, {"frequency_cm-1": 265, "symmetry": "A1", "area_percent_of_strongest": null, "kinetic_energy_and_motion": "Ga 69%, Se 31%"}, {"frequency_cm-1": 269, "symmetry": "B2", "area_percent_of_strongest": null, "kinetic_energy_and_motion": "Ga 54%, As 41%; stretches Ga–As"}], "optical_modes_by_where_symmetry_allows_them": {"Raman": "2A1", "Raman and infrared": "3B2 + 5E"}, "mean_electronic_permittivity": null}, "ground_state": {"method": "r²SCAN", "program": "dft", "energy_above_hull_meV_per_atom": 12, "magnetic_order": "none"}, "notes_on_the_results": {"notes": ["In r²SCAN the crystal has almost no gap, so any laser would be in resonance.", "In r²SCAN the least direct gap is only 0.19 eV, under our limit of 0.3 eV, below which the response to a field may not be converged.", "In r²SCAN the least direct gap is only 0.19 eV, under our limit of 0.7 eV, below which a response of third order depends strongly on the gap, and may not be converged. So the lines' areas, the permittivity and any longitudinal frequency are unsettled, and nothing that rests on them counts as a value.", "By the unsettled areas, the line of largest area, at 149 cm⁻¹ and of symmetry A1, has an efficiency of 48425 × 10⁻⁹ per cm and steradian, and 64% of the area of all the transverse lines. Together, they have 76031 × 10⁻⁹ per cm and steradian.", "In the vibration at 149 cm⁻¹, with the largest move of an atom taken as 0.1 Å, the first-order changes of length include +0.06 Å for Cu–Se (2.40 Å long), −0.04 Å for Ga–As (2.44 Å long) and −0.02 Å for Ga–Se (2.46 Å long).", "With a least direct gap of only 0.19 eV in r²SCAN, the Raman strengths are rough, and in our test a gap of 1.2 eV gave ZnO the wrong strongest line. They grow fast as a gap narrows, so any error in the gap shows in them, and a laser of 2.33 eV that is near the real gap, or above it, gives other strengths, by resonance.", "Polar modes are given at their transverse frequencies, with only the Raman area that is scattered within about 15 cm⁻¹ of those. Their longitudinal and oblique waves scatter at other frequencies, up to 282 cm⁻¹, and are left out of the lines, the total and the shares.", "A separate calculation of its harmonic spectrum, by frozen waves, found no imaginary mode at its own wavevectors."]}, "run_times": {"this_property": ["r²SCAN DFPT Γ-point phonons with their ground state (6 atoms, 400 k-points): 23 s on 16 vCPUs (AMD EPYC).", "r²SCAN DFPT Γ-point phonons, permittivity and Born charges with their ground state (6 atoms, 400 k-points, 3,200-point k-mesh for the density and further k-points of its own for the field's response): 63 s on 16 vCPUs (AMD EPYC).", "r²SCAN DFPT Raman tensors and χ⁽²⁾ with their ground state (6 atoms, 64 k-points, 512-point k-mesh for the density and further k-points of its own for the field's response): 5.3 min on 16 vCPUs (AMD EPYC).", "Together these used 1.8 vCPU-hours."]}}